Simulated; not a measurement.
{"formula": "KTl2LuF6", "space_group": "I4/m", "property": "elastic stiffness", "method": {"name": "r²SCAN, from the stresses under small strains with the atoms relaxed, at 0 K", "program": "dft", "known_error": "In our tests of r²SCAN on semiconductors and insulators without moments, the bulk modulus was typically 6% from the measured one (167 crystals), and the shear modulus 4%, mostly too high (57)."}, "notes": ["The values leave out spin–orbit coupling.", "The remaining notes are on the crystal's structure and ground state.", "Without spin–orbit coupling, the gap in r²SCAN of a halide of Tl or Pb is typically about 10% too narrow.", "With spin–orbit coupling a gap in r²SCAN is usually too narrow, so it needn't be nearer the real one than the gap without."], "caution": "Some of these results are doubtful; see the notes after them.", "values": {"bulk_modulus_GPa": null, "shear_modulus_GPa": null, "young_modulus_GPa": null, "poisson_ratio": null, "elastically_stable": null, "elastic_constants_GPa": null, "density_g_per_cm3": 6.45}, "structure": {"cell": {"a": 6.369, "c": 9.358}, "sites": [["K", "2a", 0, 0, 0], ["Tl", "4d", 0, 0.5, 0.25], ["Lu", "2b", 0, 0, 0.5], ["F", "4e", 0, 0, 0.2724], ["F", "8h", 0.1993, 0.3529, 0]], "relaxed_in": "r²SCAN", "starting_structure": "a calculated one, made by putting other elements into a structure from the Materials Project or the Crystallography Open Database and relaxing it with the learned potential PET-OMat"}, "ground_state": {"method": "r²SCAN", "program": "dft", "energy_above_hull_meV_per_atom": 37, "magnetic_order": "none"}, "notes_on_the_results": {"notes": ["A strain of about 1% moves atoms by up to 0.44 Å, and that cell ends about 4 meV per atom below the relaxed crystal. So the crystal is unstable, or only a small barrier keeps it from a lower structure, and there are no reliable elastic constants. Atoms of the site F1, counting that element's sites in the structure's order, move furthest, one of them roughly along [1−10], under the strain ε₃ = +1%, ε₄ = +1.5%, ε₆ = +1.5% (x along a and y in the plane of a and b).", "A linear fit to the stresses all the same gives, in GPa, C₁₁ = 49.1, C₁₂ = 32.6, C₁₃ = 27.4, C₃₃ = 73.8, C₄₄ = −24.7, C₆₆ = 20.9, C₁₆ = −4.1 (atoms relaxed under strains of about 1%, x along a and y in the plane of a and b). By those the crystal would be mechanically unstable, but such a fit can't show that it is. These numbers may be far off, and don't count as results.", "That fit includes the lower structure's stress, so its numbers aren't this crystal's."]}, "run_times": {"this_property": ["r²SCAN relaxation in a fixed cell for the elastic constants, 4 runs (10 atoms, 5×5×5 k-mesh): from 14 s (4 steps) to 35 s (8 steps) on 16 vCPUs (Intel Xeon), summing to 90 s."]}}